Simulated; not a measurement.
{"material": "amorphous Al₀.₇Ga₀.₃O₁.₀₉N₀.₂₇ on Ge", "family": "amorphous insulators on silicon, germanium and other cubic channels", "design": {"channel": "Ge", "host": "Al", "guest": "Ga", "share": 0.3, "nitrogen": 0.2}, "what": "one periodic stack of amorphous Al₀.₇Ga₀.₃O₁.₀₉N₀.₂₇ and Ge(001), with two interfaces", "formula": "Al47Ga20Ge88N21O85", "method": "A stack is periodic, with two abrupt interfaces on Ge(001), and has no native oxide, interlayer, hydrogen or fixed charge. The insulator has just enough extra anions to take the electrons of the faces' cut bonds. The insulator was melted and quenched between the faces by the learned potential PET-MAD, with every mass set to 25 u, under restraints that keep the channel whole, its back bonds free of anions, the anions apart and the film unpolarised. Then r²SCAN relaxed it for up to about eight steps at one k-point, with the channel's inner planes held, and lined up the two sides by the potentials at their atoms. The insulator's edges are medians over 6 cells of the glass alone, which PET-MAD quenched and r²SCAN relaxed. They are from PBE0 with 1/ε∞ of exact exchange, in one snapshot of PET-MAD's zero-point and 300 K vibrations. The channel's edges are HSE06's at r²SCAN's lattice, with the valence edge raised as spin–orbit coupling raises r²SCAN's. The code is our DFT code, but for the channel's lattice and spin–orbit shift and the glass's ε∞, which are VASP's.", "check_against_measurements": {"summary": "This method failed its check, against internal photoemission from one group on 12 channels and photoemission from seven groups on silicon. Between channels, a change in the insulator's conduction edge over the channel's valence edge was 0.68 eV off (root mean square), where 0.5 was allowed and predicting no change gives 0.70. A change of insulator was 0.69 eV off for electrons, against 0.64, and 0.87 for holes, against 0.92. Without silica, both were about twice as far off as predicting no change. Against internal photoemission, the conduction edges of insulators other than silica lay 0.5 eV too low on silicon, on average, and 0.5 eV too high on germanium. Barriers for holes were 0.7 eV too high on average, and Al₂O₃'s and HfO₂'s on silicon 0.9 to 2.3 eV too high. Nine of the alloy channels weren't compared, SiGe among them. The channel's gap, which the barrier for electrons subtracts, is unchecked, as are the density, the permittivity and the bonds.", "properties": {}}, "caveats": ["The potential feels no long-range field, and it sets where the ions near the interface end up, and so the interface's dipole. Melting eight pairs again in r²SCAN moved their mean barriers by up to 0.7 eV, and the standard errors leave that out.", "A stack has a gap if r²SCAN gives it over 0.3 eV at its one k-point. The others are averaged in, and the mean is unsound if they are the majority.", "By our own rule, a cell is partly crystallised if its cations' strongest Bragg peak is over half a perfect crystal's. Glassy ones have 0.15 to 0.4 of it, and some lie between.", "The hybrid's gaps of these glasses can miss those of real films by about 2 eV either way. Silica's is 9.9 eV against a measured 8.9 (Afanas'ev and Stesmans, 2000)."], "against_photoemission": "This very pair wasn't compared. In the check's Al₂O₃ on Ge, the insulator's conduction edge over the channel's valence edge is 0.58 eV above one group's measured value, and the barrier for holes is 0.48 eV above what follows from that group's gap of the insulator. Nitrogen moves the valence edge, and this design may miss by another amount.", "this_stack": {"electron_barrier_ev": 2.034, "hole_barrier_ev": 2.273, "r2scan_gap_at_one_k_point_ev": 0.026}, "mean_of_all_stacks": {"electron_barrier_ev": 1.652, "hole_barrier_ev": 2.66, "percent_with_a_gap": 70.0}, "partly_crystallised": false, "strongest_bragg_peak_of_the_cations": 0.185, "mean_atom_of_the_channel_faces": {"bonds_to_insulator_anions": 1.875, "bonds_to_insulator_cations": 0.125, "bonds_along_the_face": 0.125, "share_with_under_four_bonds": 0.0}, "largest_force_left_ev_angstrom": 0.11, "quench_ps": 13.8, "structure_from_learned_potential": {"lattice_angstrom": [[11.361, 0.0, 0.0], [0.0, 11.361, 0.0], [0.0, 0.0, 32.159]], "sites_fractional": [["Ge", 0.0107, 0.9939, 0.4384], ["Ge", 0.2172, 0.205, 0.4407], ["Ge", 0.0007, 0.48, 0.4453], ["Ge", 0.2864, 0.7788, 0.4447], ["Ge", 0.4998, 0.0051, 0.4403], ["Ge", 0.7755, 0.2817, 0.4433], ["Ge", 0.5064, 0.4802, 0.4484], ["Ge", 0.8013, 0.7894, 0.4521], ["Ge", 0.1269, 0.3644, 0.3981], ["Ge", 0.3767, 0.1271, 0.3961], ["Ge", 0.139, 0.8732, 0.3962], ["Ge", 0.3811, 0.6174, 0.4034], ["Ge", 0.6355, 0.3848, 0.3973], ["Ge", 0.8776, 0.1247, 0.3999], ["Ge", 0.6392, 0.8742, 0.4035], ["Ge", 0.8864, 0.6326, 0.4044], ["Ge", 0.9976, 0.2491, 0.3534], ["Ge", 0.2544, 0.0028, 0.352], ["Ge", 0.0059, 0.7493, 0.3551], ["Ge", 0.2514, 0.5006, 0.3561], ["Ge", 0.5053, 0.2556, 0.3545], ["Ge", 0.7495, 0.0017, 0.3553], ["Ge", 0.5059, 0.7474, 0.3576], ["Ge", 0.7599, 0.5115, 0.3551], ["Ge", 0.125, 0.125, 0.3091], ["Ge", 0.375, 0.375, 0.3091], ["Ge", 0.125, 0.625, 0.3091], ["Ge", 0.375, 0.875, 0.3091], ["Ge", 0.625, 0.125, 0.3091], ["Ge", 0.875, 0.375, 0.3091], ["Ge", 0.625, 0.625, 0.3091], ["Ge", 0.875, 0.875, 0.3091], ["Ge", 0.0, 0.0, 0.265], ["Ge", 0.25, 0.25, 0.265], ["Ge", 0.0, 0.5, 0.265], ["Ge", 0.25, 0.75, 0.265], ["Ge", 0.5, 0.0, 0.265], ["Ge", 0.75, 0.25, 0.265], ["Ge", 0.5, 0.5, 0.265], ["Ge", 0.75, 0.75, 0.265], ["Ge", 0.125, 0.375, 0.2208], ["Ge", 0.375, 0.125, 0.2208], ["Ge", 0.125, 0.875, 0.2208], ["Ge", 0.375, 0.625, 0.2208], ["Ge", 0.625, 0.375, 0.2208], ["Ge", 0.875, 0.125, 0.2208], ["Ge", 0.625, 0.875, 0.2208], ["Ge", 0.875, 0.625, 0.2208], ["Ge", 0.0, 0.25, 0.1766], ["Ge", 0.25, 0.0, 0.1766], ["Ge", 0.0, 0.75, 0.1766], ["Ge", 0.25, 0.5, 0.1766], ["Ge", 0.5, 0.25, 0.1766], ["Ge", 0.75, 0.0, 0.1766], ["Ge", 0.5, 0.75, 0.1766], ["Ge", 0.75, 0.5, 0.1766], ["Ge", 0.125, 0.125, 0.1325], ["Ge", 0.375, 0.375, 0.1325], ["Ge", 0.125, 0.625, 0.1325], ["Ge", 0.375, 0.875, 0.1325], ["Ge", 0.625, 0.125, 0.1325], ["Ge", 0.875, 0.375, 0.1325], ["Ge", 0.625, 0.625, 0.1325], ["Ge", 0.875, 0.875, 0.1325], ["Ge", 0.0071, 0.997, 0.0851], ["Ge", 0.2479, 0.2462, 0.0879], ["Ge", 0.0106, 0.4924, 0.0905], ["Ge", 0.2492, 0.7494, 0.0869], ["Ge", 0.5049, 0.9968, 0.0861], ["Ge", 0.7517, 0.2438, 0.0862], ["Ge", 0.5071, 0.4997, 0.0886], ["Ge", 0.7445, 0.7496, 0.0888], ["Ge", 0.136, 0.3798, 0.0422], ["Ge", 0.37, 0.1175, 0.0437], ["Ge", 0.1279, 0.8648, 0.0381], ["Ge", 0.3767, 0.619, 0.0456], ["Ge", 0.6242, 0.3715, 0.0426], ["Ge", 0.8744, 0.1158, 0.0405], ["Ge", 0.6222, 0.864, 0.0397], ["Ge", 0.87, 0.6084, 0.054], ["Ge", 0.9907, 0.2687, 0.0018], ["Ge", 0.2841, 0.97, 0.9916], ["Ge", 0.9765, 0.7243, 0.0052], ["Ge", 0.3024, 0.4669, 0.9975], ["Ge", 0.4504, 0.2889, 0.0066], ["Ge", 0.7862, 0.9443, 0.9978], ["Ge", 0.4698, 0.7541, 0.9949], ["Ge", 0.7735, 0.4858, 0.0012], ["Al", 0.8649, 0.5775, 0.7902], ["Al", 0.1123, 0.623, 0.7897], ["O", 0.5315, 0.4734, 0.7362], ["Al", 0.4891, 0.2686, 0.6144], ["Al", 0.2624, 0.8518, 0.6256], ["Al", 0.651, 0.5316, 0.622], ["Ga", 0.3843, 0.4606, 0.6532], ["Al", 0.8457, 0.0211, 0.9152], ["O", 0.7607, 0.0263, 0.7551], ["Al", 0.5614, 0.2275, 0.5055], ["Ga", 0.0073, 0.8067, 0.9256], ["Al", 0.2201, 0.6013, 0.5153], ["Ga", 0.5379, 0.7707, 0.855], ["N", 0.8701, 0.8017, 0.7083], ["O", 0.856, 0.2862, 0.658], ["O", 0.4372, 0.4196, 0.8156], ["Ga", 0.431, 0.5624, 0.912], ["O", 0.1479, 0.2376, 0.6528], ["Al", 0.2874, 0.4121, 0.7868], ["O", 0.3277, 0.3806, 0.6086], ["O", 0.0811, 0.9028, 0.7452], ["O", 0.0833, 0.1564, 0.765], ["Al", 0.4993, 0.3212, 0.7258], ["Al", 0.3168, 0.8239, 0.9102], ["Al", 0.5303, 0.61, 0.7055], ["O", 0.8005, 0.2552, 0.5732], ["Ga", 0.5612, 0.5084, 0.7932], ["N", 0.393, 0.705, 0.8779], ["Ga", 0.1132, 0.1532, 0.5193], ["Al", 0.601, 0.6773, 0.5204], ["O", 0.2308, 0.3464, 0.8331], ["O", 0.3175, 0.4881, 0.5201], ["Al", 0.0489, 0.7254, 0.5874], ["O", 0.4747, 0.343, 0.4763], ["O", 0.0445, 0.0083, 0.5433], ["Ga", 0.7363, 0.2864, 0.7815], ["Al", 0.7314, 0.2755, 0.6207], ["Al", 0.508, 0.2543, 0.9118], ["Ga", 0.7484, 0.8551, 0.7478], ["O", 0.9874, 0.1214, 0.6069], ["O", 0.6738, 0.7675, 0.8897], ["O", 0.2479, 0.2603, 0.4917], ["Ga", 0.813, 0.649, 0.5523], ["N", 0.7684, 0.1669, 0.8228], ["N", 0.1243, 0.6454, 0.7322], ["N", 0.7903, 0.521, 0.6563], ["Al", 0.3696, 0.8621, 0.5197], ["O", 0.1735, 0.7622, 0.9149], ["Ga", 0.7346, 0.4988, 0.8571], ["Ga", 0.545, 0.7885, 0.5918], ["Al", 0.306, 0.7057, 0.8261], ["Ga", 0.0178, 0.4145, 0.8549], ["O", 0.1318, 0.6149, 0.56], ["O", 0.6143, 0.231, 0.7466], ["Ga", 0.1038, 0.1225, 0.8235], ["Al", 0.1289, 0.4982, 0.7087], ["O", 0.8817, 0.3878, 0.4674], ["O", 0.3973, 0.8063, 0.6082], ["O", 0.2647, 0.5268, 0.6827], ["Al", 0.8403, 0.3416, 0.5277], ["Al", 0.2848, 0.0849, 0.8957], ["Al", 0.8005, 0.6491, 0.6951], ["O", 0.5912, 0.8852, 0.7565], ["O", 0.2624, 0.5703, 0.8006], ["Al", 0.596, 0.0527, 0.7465], ["Al", 0.3917, 0.9777, 0.8216], ["O", 0.7136, 0.2779, 0.4968], ["O", 0.6357, 0.2039, 0.8884], ["O", 0.4379, 0.3945, 0.9018], ["O", 0.2572, 0.0887, 0.7134], ["O", 0.5684, 0.5651, 0.4871], ["O", 0.1515, 0.4005, 0.7516], ["Ga", 0.0241, 0.3082, 0.7697], ["Al", 0.7953, 0.7943, 0.8543], ["Al", 0.9481, 0.4951, 0.6299], ["Al", 0.6219, 0.035, 0.6515], ["N", 0.8816, 0.8279, 0.9791], ["Ga", 0.8153, 0.2513, 0.8754], ["O", 0.324, 0.9474, 0.875], ["Al", 0.1554, 0.6074, 0.9294], ["N", 0.7722, 0.5692, 0.9544], ["Al", 0.1084, 0.0429, 0.7289], ["Al", 0.897, 0.134, 0.5616], ["N", 0.1159, 0.0952, 0.4637], ["Al", 0.8372, 0.019, 0.807], ["O", 0.0047, 0.511, 0.8074], ["N", 0.6537, 0.6507, 0.5779], ["Ga", 0.9036, 0.9404, 0.677], ["N", 0.8986, 0.1682, 0.9125], ["O", 0.1481, 0.8394, 0.588], ["N", 0.8106, 0.0015, 0.5503], ["O", 0.1451, 0.1319, 0.88], ["O", 0.0004, 0.0717, 0.69], ["Al", 0.8611, 0.4175, 0.6998], ["N", 0.2939, 0.547, 0.9486], ["O", 0.5584, 0.0941, 0.479], ["Al", 0.0725, 0.9796, 0.5992], ["O", 0.632, 0.9056, 0.6171], ["N", 0.8666, 0.4912, 0.5522], ["Al", 0.267, 0.6846, 0.7041], ["O", 0.997, 0.9706, 0.9266], ["O", 0.3914, 0.1911, 0.8798], ["O", 0.662, 0.6852, 0.7139], ["O", 0.544, 0.6752, 0.8046], ["O", 0.3961, 0.8983, 0.4629], ["O", 0.0853, 0.5183, 0.4911], ["O", 0.7813, 0.969, 0.8679], ["Al", 0.9888, 0.1939, 0.6545], ["O", 0.5303, 0.6583, 0.9551], ["O", 0.0752, 0.4993, 0.8996], ["O", 0.0089, 0.4439, 0.6802], ["O", 0.5169, 0.5631, 0.6524], ["O", 0.4618, 0.0663, 0.7788], ["Al", 0.3619, 0.3451, 0.5172], ["N", 0.9182, 0.8914, 0.47], ["O", 0.9667, 0.2351, 0.5253], ["O", 0.9016, 0.3935, 0.9813], ["O", 0.3398, 0.993, 0.5441], ["O", 0.2443, 0.0477, 0.9466], ["O", 0.9935, 0.9915, 0.8204], ["N", 0.4586, 0.2439, 0.5509], ["O", 0.6164, 0.1708, 0.625], ["O", 0.508, 0.7951, 0.5324], ["O", 0.7795, 0.0263, 0.655], ["O", 0.733, 0.0005, 0.9515], ["Ga", 0.0297, 0.4934, 0.5483], ["O", 0.9701, 0.7192, 0.7854], ["Ga", 0.9192, 0.5064, 0.9317], ["O", 0.2623, 0.0743, 0.8066], ["O", 0.2048, 0.2015, 0.5665], ["O", 0.6192, 0.3831, 0.6102], ["Al", 0.9239, 0.9096, 0.527], ["O", 0.5041, 0.2171, 0.9627], ["O", 0.1555, 0.7498, 0.8246], ["O", 0.7958, 0.6423, 0.8349], ["N", 0.4111, 0.6937, 0.7259], ["O", 0.5391, 0.9477, 0.8466], ["O", 0.9821, 0.64, 0.6241], ["O", 0.545, 0.046, 0.696], ["N", 0.7159, 0.4471, 0.8013], ["Ga", 0.7899, 0.9445, 0.6022], ["Al", 0.4837, 0.7777, 0.7641], ["O", 0.7429, 0.7259, 0.5006], ["O", 0.0094, 0.272, 0.8263], ["O", 0.6037, 0.5476, 0.8882], ["O", 0.8753, 0.32, 0.745], ["O", 0.378, 0.1486, 0.623], ["Al", 0.1856, 0.3153, 0.6055], ["O", 0.9476, 0.8953, 0.6229], ["O", 0.86, 0.5546, 0.735], ["Al", 0.261, 0.1226, 0.6586], ["O", 0.9461, 0.7932, 0.8711], ["Al", 0.3658, 0.3393, 0.857], ["O", 0.462, 0.3237, 0.6722], ["Al", 0.0186, 0.7682, 0.7334], ["Al", 0.3501, 0.1269, 0.5677], ["Al", 0.3309, 0.1376, 0.7608], ["O", 0.3773, 0.8302, 0.8016], ["Al", 0.6618, 0.6462, 0.9257], ["O", 0.0579, 0.4042, 0.5976], ["Al", 0.0212, 0.8323, 0.8229], ["O", 0.3632, 0.2903, 0.754], ["O", 0.0886, 0.2103, 0.9662], ["Ga", 0.6491, 0.0693, 0.8552], ["N", 0.2639, 0.7471, 0.4985], ["O", 0.2011, 0.0026, 0.632], ["Al", 0.0471, 0.1229, 0.9233], ["N", 0.8601, 0.4162, 0.8822], ["N", 0.0178, 0.6459, 0.9571], ["N", 0.3748, 0.8548, 0.9657], ["O", 0.9323, 0.7646, 0.5512], ["O", 0.2156, 0.7863, 0.67], ["O", 0.8027, 0.8593, 0.8037]]}, "structure_after_r2scan": {"lattice_angstrom": [[11.361, 0.0, 0.0], [0.0, 11.361, 0.0], [0.0, 0.0, 32.159]], "sites_fractional": [["Ge", 0.0018, 0.9949, 0.437], ["Ge", 0.2091, 0.2049, 0.4394], ["Ge", 0.9923, 0.4782, 0.443], ["Ge", 0.2814, 0.7849, 0.4464], ["Ge", 0.4901, 0.003, 0.44], ["Ge", 0.7645, 0.2826, 0.441], ["Ge", 0.4966, 0.4814, 0.4456], ["Ge", 0.7932, 0.7905, 0.4493], ["Ge", 0.1221, 0.3648, 0.3971], ["Ge", 0.3712, 0.1268, 0.3958], ["Ge", 0.1347, 0.8733, 0.3962], ["Ge", 0.3718, 0.621, 0.4029], ["Ge", 0.6275, 0.3863, 0.3953], ["Ge", 0.87, 0.1259, 0.3984], ["Ge", 0.632, 0.8759, 0.4028], ["Ge", 0.8828, 0.6335, 0.4034], ["Ge", 0.9946, 0.2478, 0.3529], ["Ge", 0.2514, 0.001, 0.3519], ["Ge", 0.0046, 0.749, 0.3544], ["Ge", 0.2484, 0.4996, 0.3553], ["Ge", 0.5011, 0.253, 0.3538], ["Ge", 0.7463, 0.9998, 0.3545], ["Ge", 0.5029, 0.7462, 0.3573], ["Ge", 0.7583, 0.5102, 0.3545], ["Ge", 0.125, 0.125, 0.3091], ["Ge", 0.375, 0.375, 0.3091], ["Ge", 0.125, 0.625, 0.3091], ["Ge", 0.375, 0.875, 0.3091], ["Ge", 0.625, 0.125, 0.3091], ["Ge", 0.875, 0.375, 0.3091], ["Ge", 0.625, 0.625, 0.3091], ["Ge", 0.875, 0.875, 0.3091], ["Ge", 0.0, 0.0, 0.265], ["Ge", 0.25, 0.25, 0.265], ["Ge", 0.0, 0.5, 0.265], ["Ge", 0.25, 0.75, 0.265], ["Ge", 0.5, 0.0, 0.265], ["Ge", 0.75, 0.25, 0.265], ["Ge", 0.5, 0.5, 0.265], ["Ge", 0.75, 0.75, 0.265], ["Ge", 0.125, 0.375, 0.2208], ["Ge", 0.375, 0.125, 0.2208], ["Ge", 0.125, 0.875, 0.2208], ["Ge", 0.375, 0.625, 0.2208], ["Ge", 0.625, 0.375, 0.2208], ["Ge", 0.875, 0.125, 0.2208], ["Ge", 0.625, 0.875, 0.2208], ["Ge", 0.875, 0.625, 0.2208], ["Ge", 0.0, 0.25, 0.1766], ["Ge", 0.25, 0.0, 0.1766], ["Ge", 0.0, 0.75, 0.1766], ["Ge", 0.25, 0.5, 0.1766], ["Ge", 0.5, 0.25, 0.1766], ["Ge", 0.75, 0.0, 0.1766], ["Ge", 0.5, 0.75, 0.1766], ["Ge", 0.75, 0.5, 0.1766], ["Ge", 0.125, 0.125, 0.1325], ["Ge", 0.375, 0.375, 0.1325], ["Ge", 0.125, 0.625, 0.1325], ["Ge", 0.375, 0.875, 0.1325], ["Ge", 0.625, 0.125, 0.1325], ["Ge", 0.875, 0.375, 0.1325], ["Ge", 0.625, 0.625, 0.1325], ["Ge", 0.875, 0.875, 0.1325], ["Ge", 0.0028, 0.0001, 0.0849], ["Ge", 0.2451, 0.2475, 0.0875], ["Ge", 0.0075, 0.4948, 0.0904], ["Ge", 0.2463, 0.7515, 0.0869], ["Ge", 0.5013, 0.9993, 0.086], ["Ge", 0.7482, 0.2469, 0.0862], ["Ge", 0.5034, 0.5039, 0.0885], ["Ge", 0.7416, 0.7516, 0.0887], ["Ge", 0.1309, 0.3818, 0.0416], ["Ge", 0.3672, 0.1202, 0.0426], ["Ge", 0.1234, 0.8682, 0.0376], ["Ge", 0.3697, 0.6206, 0.0448], ["Ge", 0.6185, 0.3744, 0.0423], ["Ge", 0.8688, 0.1193, 0.0397], ["Ge", 0.6151, 0.8646, 0.039], ["Ge", 0.8667, 0.6113, 0.0533], ["Ge", 0.9825, 0.2757, 0.0014], ["Ge", 0.2758, 0.9746, 0.9906], ["Ge", 0.9715, 0.7278, 0.0046], ["Ge", 0.2931, 0.4708, 0.9964], ["Ge", 0.444, 0.2946, 0.0061], ["Ge", 0.7769, 0.949, 0.9976], ["Ge", 0.4576, 0.7575, 0.9936], ["Ge", 0.7648, 0.4926, 0.0008], ["Al", 0.8384, 0.5734, 0.788], ["Al", 0.0906, 0.6271, 0.7872], ["O", 0.5161, 0.4765, 0.7328], ["Al", 0.4711, 0.2736, 0.6119], ["Al", 0.244, 0.8581, 0.6182], ["Al", 0.6325, 0.5367, 0.6194], ["Ga", 0.3655, 0.4648, 0.6507], ["Al", 0.8269, 0.0215, 0.913], ["O", 0.7406, 0.0285, 0.7527], ["Al", 0.5474, 0.2306, 0.5037], ["Ga", 0.9903, 0.8089, 0.9246], ["Al", 0.2067, 0.6042, 0.5141], ["Ga", 0.5185, 0.7734, 0.8532], ["N", 0.8493, 0.8053, 0.7061], ["O", 0.8355, 0.2919, 0.6554], ["O", 0.4196, 0.4238, 0.8121], ["Ga", 0.4129, 0.564, 0.9099], ["O", 0.1291, 0.2411, 0.65], ["Al", 0.2687, 0.4148, 0.7837], ["O", 0.308, 0.386, 0.6059], ["O", 0.0644, 0.9069, 0.7368], ["O", 0.064, 0.1621, 0.763], ["Al", 0.4813, 0.3245, 0.7227], ["Al", 0.3, 0.8259, 0.909], ["Al", 0.5106, 0.6135, 0.7028], ["O", 0.7825, 0.2595, 0.5706], ["Ga", 0.5436, 0.5125, 0.7901], ["N", 0.3743, 0.7065, 0.8756], ["Ga", 0.0968, 0.1587, 0.5174], ["Al", 0.5888, 0.6828, 0.5159], ["O", 0.2173, 0.3384, 0.828], ["O", 0.3069, 0.4934, 0.5174], ["Al", 0.0303, 0.729, 0.5843], ["O", 0.462, 0.3454, 0.4735], ["O", 0.0212, 0.0169, 0.5414], ["Ga", 0.7181, 0.2886, 0.7788], ["Al", 0.7128, 0.281, 0.6179], ["Al", 0.4892, 0.2582, 0.9096], ["Ga", 0.7277, 0.8577, 0.7458], ["O", 0.9666, 0.1275, 0.6051], ["O", 0.6548, 0.7689, 0.8877], ["O", 0.2348, 0.2657, 0.4896], ["Ga", 0.7967, 0.6517, 0.5494], ["N", 0.7485, 0.1692, 0.8201], ["N", 0.1054, 0.6515, 0.7288], ["N", 0.7721, 0.5261, 0.6534], ["Al", 0.3519, 0.8607, 0.5282], ["O", 0.1566, 0.765, 0.9131], ["Ga", 0.7138, 0.5021, 0.8555], ["Ga", 0.5307, 0.7946, 0.5858], ["Al", 0.2848, 0.708, 0.8244], ["Ga", 0.9911, 0.42, 0.8529], ["O", 0.1142, 0.6185, 0.5576], ["O", 0.5966, 0.235, 0.7435], ["Ga", 0.0864, 0.1265, 0.8214], ["Al", 0.1103, 0.502, 0.7068], ["O", 0.8716, 0.3869, 0.4635], ["O", 0.3684, 0.8206, 0.5873], ["O", 0.2464, 0.5272, 0.6811], ["Al", 0.8238, 0.3453, 0.5253], ["Al", 0.2671, 0.0866, 0.8945], ["Al", 0.7801, 0.6537, 0.6927], ["O", 0.5701, 0.8888, 0.7533], ["O", 0.2398, 0.5722, 0.7989], ["Al", 0.5759, 0.0556, 0.7442], ["Al", 0.3723, 0.9803, 0.8197], ["O", 0.6996, 0.2824, 0.4938], ["O", 0.6172, 0.2079, 0.8857], ["O", 0.4189, 0.3967, 0.8979], ["O", 0.2374, 0.094, 0.7108], ["O", 0.5584, 0.5679, 0.4838], ["O", 0.1326, 0.4043, 0.7493], ["Ga", 0.0052, 0.3143, 0.7686], ["Al", 0.7752, 0.7958, 0.8522], ["Al", 0.9303, 0.5013, 0.629], ["Al", 0.5994, 0.0409, 0.6498], ["N", 0.8759, 0.8336, 0.9792], ["Ga", 0.7923, 0.2542, 0.8729], ["O", 0.3059, 0.9494, 0.8734], ["Al", 0.139, 0.6092, 0.9274], ["N", 0.7565, 0.5727, 0.9529], ["Al", 0.088, 0.051, 0.7262], ["Al", 0.8794, 0.1378, 0.5591], ["N", 0.1034, 0.0995, 0.462], ["Al", 0.8173, 0.0206, 0.8051], ["O", 0.9821, 0.5121, 0.8038], ["N", 0.6364, 0.6552, 0.5743], ["Ga", 0.8838, 0.9464, 0.6764], ["N", 0.8793, 0.1691, 0.9084], ["O", 0.1241, 0.847, 0.5836], ["N", 0.7893, 0.0058, 0.5488], ["O", 0.1273, 0.1316, 0.878], ["O", 0.9786, 0.0808, 0.6878], ["Al", 0.8409, 0.4213, 0.6979], ["N", 0.2776, 0.5484, 0.947], ["O", 0.5492, 0.0977, 0.4769], ["Al", 0.0496, 0.9862, 0.5976], ["O", 0.6061, 0.9112, 0.6146], ["N", 0.85, 0.4963, 0.5464], ["Al", 0.2503, 0.6859, 0.7012], ["O", 0.9785, 0.9737, 0.9244], ["O", 0.3746, 0.1914, 0.8776], ["O", 0.6411, 0.69, 0.7101], ["O", 0.529, 0.6794, 0.8022], ["O", 0.3833, 0.9028, 0.4618], ["O", 0.0734, 0.5178, 0.4892], ["O", 0.7613, 0.9723, 0.8654], ["Al", 0.969, 0.2013, 0.6525], ["O", 0.5125, 0.6611, 0.9531], ["O", 0.0559, 0.5046, 0.8964], ["O", 0.9896, 0.448, 0.6784], ["O", 0.4969, 0.5697, 0.6489], ["O", 0.4434, 0.0704, 0.777], ["Al", 0.3492, 0.3502, 0.5147], ["N", 0.9054, 0.8958, 0.4682], ["O", 0.9492, 0.2395, 0.5227], ["O", 0.89, 0.3984, 0.9801], ["O", 0.3164, 0.0064, 0.5386], ["O", 0.2307, 0.0523, 0.9459], ["O", 0.9757, 0.9926, 0.8167], ["N", 0.4435, 0.2494, 0.5485], ["O", 0.5983, 0.1756, 0.6226], ["O", 0.5034, 0.8062, 0.5263], ["O", 0.756, 0.0272, 0.6538], ["O", 0.7198, 0.9979, 0.9505], ["Ga", 0.0125, 0.4968, 0.5459], ["O", 0.9527, 0.7248, 0.7835], ["Ga", 0.9031, 0.5099, 0.9303], ["O", 0.243, 0.0743, 0.8036], ["O", 0.1858, 0.2097, 0.5642], ["O", 0.6008, 0.3885, 0.6071], ["Al", 0.9028, 0.9143, 0.5253], ["O", 0.4925, 0.2266, 0.9608], ["O", 0.1357, 0.7534, 0.8225], ["O", 0.777, 0.6443, 0.8328], ["N", 0.3924, 0.6962, 0.7242], ["O", 0.52, 0.9505, 0.8441], ["O", 0.9638, 0.645, 0.621], ["O", 0.5204, 0.0513, 0.6939], ["N", 0.6992, 0.451, 0.7989], ["Ga", 0.7688, 0.9509, 0.601], ["Al", 0.4646, 0.7802, 0.7625], ["O", 0.732, 0.7277, 0.4969], ["O", 0.9903, 0.2764, 0.8249], ["O", 0.5849, 0.5492, 0.8869], ["O", 0.857, 0.324, 0.7428], ["O", 0.3588, 0.1527, 0.62], ["Al", 0.1659, 0.3215, 0.6036], ["O", 0.9267, 0.9022, 0.6216], ["O", 0.8374, 0.5581, 0.7325], ["Al", 0.2424, 0.1263, 0.6561], ["O", 0.9253, 0.7963, 0.8701], ["Al", 0.3501, 0.3385, 0.8531], ["O", 0.4456, 0.3287, 0.6688], ["Al", 0.997, 0.7726, 0.7317], ["Al", 0.3312, 0.1357, 0.5646], ["Al", 0.3125, 0.1412, 0.7585], ["O", 0.3579, 0.8321, 0.7999], ["Al", 0.6436, 0.6479, 0.9243], ["O", 0.0376, 0.4098, 0.5957], ["Al", 0.0009, 0.8339, 0.8224], ["O", 0.345, 0.2934, 0.7501], ["O", 0.0691, 0.2197, 0.9619], ["Ga", 0.6291, 0.0725, 0.8526], ["N", 0.2536, 0.7506, 0.4994], ["O", 0.1819, 0.0052, 0.6294], ["Al", 0.028, 0.1268, 0.9208], ["N", 0.8383, 0.4188, 0.8808], ["N", 0.0026, 0.6482, 0.9556], ["N", 0.3613, 0.8565, 0.964], ["O", 0.9134, 0.7691, 0.5489], ["O", 0.2232, 0.7749, 0.6602], ["O", 0.7815, 0.8613, 0.8017]]}, "definitions": "The barrier for holes is the channel's valence edge less the insulator's, and that for electrons is the insulator's conduction edge less the channel's. By our own rule, the glass's valence edge passes over one filled level for every 20 anions, which in oxides usually puts it 0.2 to 0.7 eV under the highest, and with nitrogen can put it further. Its conduction edge passes over up to as many empty levels that are spread over fewer than ten atoms.", "run_times": ["r²SCAN and HSE06 on the channel's crystal in our DFT code (8 atoms): 44 s on 16 vCPUs (Intel Xeon).", "melt, quench and vibrations of the glass with PET-MAD, 6 runs (125 atoms): 2,751 to 3,594 s each on 4 vCPUs (AMD EPYC).", "r²SCAN relaxation of the glass in our DFT code, 6 runs (125 atoms): 115 to 671 s each on 16 vCPUs (AMD EPYC, Intel Xeon).", "levels of the glass in our DFT code, once with HSE06 and twice with dielectric-dependent PBE0, 6 runs (125 atoms): 242 to 431 s each on 16 vCPUs (AMD EPYC, Intel Xeon).", "melt and quench of the insulator on the channel with PET-MAD, 10 runs (261 atoms): 768 to 1,365 s each on 16 vCPUs (AMD EPYC, Intel Xeon).", "r²SCAN relaxation of the stack in our DFT code, 10 runs (261 atoms): 346 to 709 s each on 16 vCPUs (Intel Xeon)."]}